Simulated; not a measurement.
{"formula": "CaLaN4", "space_group": "C2", "property": "relaxed structure and formation energy", "method": {"name": "r²SCAN", "program": "dft", "known_error": "On compounds other than oxides and halides in our tests, it missed measured formation enthalpies by 0.06 eV per atom and volumes by 1.6% on average. Its competing phases and elements may have used any of our builds. Put on one zero, their energies agreed within 0.13 meV per atom in nine of ten, but about one magnetic run in fifty ended in another state."}, "notes": ["A learned potential took the relaxation's first steps, and DFT finished it. No distortion of lower symmetry was looked for, except any that an order of spins or orbitals brings, so the crystal may be unstable against one.", "The hull is built from a list of measured and predicted phases of these elements, in the same method. Most of those were relaxed by a learned potential and then loosely by DFT, which in a few left the potential's cell as it was.", "The states at the Fermi level are averaged over about 0.1 eV.", "A label such as N1 counts that element's sites, in the structure's order.", "The formation energy is relative to fcc Ca, double hcp La and N₂ molecules.", "Our list of phases has no other structure of this formula, so none was compared."], "structure": {"cell": {"a": 6.523, "b": 4.053, "c": 6.503, "beta": 103.42}, "sites": [["Ca", "2a", 0, 0, 0], ["La", "2b", 0, 0.4228, 0.5], ["N", "4c", 0.2007, 0.5863, 0.1911], ["N", "4c", 0.1978, 0.8526, 0.7048]], "relaxed_in": "r²SCAN", "before_relaxation": {"source": "a calculated one from the Open Quantum Materials Database", "space_group": "C2", "cell": {"a": 6.435, "b": 3.993, "c": 6.505, "beta": 103.51}, "sites": [["Ca", "2a", 0, 0, 0], ["La", "2b", 0, 0.4018, 0.5], ["N", "4c", 0.1972, 0.575, 0.1902], ["N", "4c", 0.1981, 0.8356, 0.7057]]}}, "values": {"formation_energy_eV_per_atom": -0.819, "energy_above_hull_meV_per_atom": 28, "cohesive_energy_eV_per_atom": 5.01, "band_gap_eV": 0.0, "states_at_fermi_level_per_eV_per_atom": 0.47, "unenhanced_sommerfeld_coefficient_mJ_per_K2_per_mol_of_atoms": 1.1, "density_g_per_cm3": 4.67, "volume_Å3_per_atom": 13.94, "magnetic_order": "none", "dimensions_of_bonding": 3, "is_polar": true, "nearest_neighbours_Å": {"N–N": 1.26, "Ca–N": 2.31, "La–N": 2.38}, "neighbours": {"Ca": "10 N at 2.31 to 2.85 Å", "La": "10 N at 2.38 to 2.83 Å [2 more N at 3.64 Å]", "N1": "1 N at 1.26 Å, 3 Ca (1 at 2.31, 1 at 2.57 and 1 at 2.85 Å) and 2 La at 2.72 and 2.81 Å", "N2": "1 N at 1.26 Å, 3 La (1 at 2.38, 1 at 2.64 and 1 at 2.83 Å) and 2 Ca at 2.62 and 2.80 Å"}, "shortest_distances_of_other_pairs_Å": {"Ca–La": 3.68, "Ca–Ca": 3.84, "La–La": 3.84}, "lowest_mixture_of_other_formulas": [{"formula": "CaN2", "space_group": "I4/mmm", "share_of_atoms": 0.5, "formation_energy_eV_per_atom": -0.648, "structure_is_from": "the Materials Project"}, {"formula": "LaN2", "space_group": "C2/c", "share_of_atoms": 0.5, "formation_energy_eV_per_atom": -1.047, "structure_is_from": "OQMD"}], "energy_above_that_mixture_meV_per_atom": 28}, "notes_on_the_results": {"notes": ["Through its 10 N, Ca shares faces with 4 Ca and 2 La, and edges with 2 Ca and 8 La. Through its 10 N, La shares faces with 2 Ca and 4 La, and edges with 8 Ca and 2 La.", "The relaxed crystal is itself among the listed phases, one from OQMD.", "No lower state came from starting with parallel or opposed spins. The first, coarse run had moments, which died in the relaxation."]}, "run_times": {"relaxation_and_ground_state": ["The learned potential PET-MAD, first guess at the structure, which DFT may not use (6 atoms): 11 s on 4 vCPUs (Intel Xeon).", "r²SCAN single point, 14 runs: from 8 s (6 atoms, 486 k-points, light settings) to 43 s (12 atoms, 243 k-points, spin-polarised, light settings) on 4 vCPUs, summing to 4.4 min.", "r²SCAN relaxation, 3 runs (6 atoms): from 36 s (1,176 k-points, 6 steps) to 61 s (486 k-points, spin-polarised, 7 steps) on 4 vCPUs (Intel Xeon), summing to 2.6 min.", "r²SCAN single point with band energies (6 atoms, 500 k-points, bands at 727 k-points): 39 s on 4 vCPUs (Intel Xeon Platinum 8259CL).", "Together these used 31 vCPU-minutes."]}}